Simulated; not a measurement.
{"formula": "Ca4AuBi2", "space_group": "R-3m", "property": "plasma frequency and Fermi velocity", "method": {"name": "r²SCAN+rVV10", "program": "The DFT code and BoltzTraP2 26.3.1", "known_error": "In our tests on 28 metals, its plasma frequencies missed the measured ones by 13% in the median and were mostly too high, most of all in the magnets Fe and FeSn, at 1.7 and 2.6 times the measured."}, "notes": ["BoltzTraP2 interpolated the bands from 290 irreducible k-points. The sums over the Fermi surface are at 300 K, without spin–orbit coupling. The plasma frequency is Drude's, unscreened. All electrons are taken to have one mean free path λ, which isn't calculated. Correlations that make electrons heavier are left out."], "structure": {"cell": {"a": 5.306, "c": 26.212}, "sites": [["Ca", "6c", 0, 0, 0.121], ["Ca", "6c", 0, 0, 0.3705], ["Au", "3a", 0, 0, 0], ["Bi", "6c", 0, 0, 0.2446]], "relaxed_in": "r²SCAN+rVV10", "starting_structure": "a calculated one from the Alexandria database"}, "values": {"plasma_frequency_eV": 2.56, "rms_fermi_velocity_1e5_m_per_s": 4.02, "resistivity_times_mean_free_path_1e-16_ohm_m2": 30.9, "lowest_plasma_frequency_eV": 2.51, "highest_plasma_frequency_eV": 2.65, "resistivity_times_mean_free_path_along_best_axis_1e-16_ohm_m2": 29.5, "resistivity_times_mean_free_path_along_worst_axis_1e-16_ohm_m2": 31.6}, "ground_state": {"method": "r²SCAN+rVV10", "program": "dft", "energy_above_hull_meV_per_atom": 109, "magnetic_order": "none"}, "notes_on_the_results": {"notes": ["The plasma frequency is 2.51 eV in the ab plane and 2.65 along c, with a root mean square of 2.56. On their own k-mesh, these sums have 0.47 states per eV and atom at the Fermi level.", "The resistivity times λ is 31.6 × 10⁻¹⁶ Ω m² in the ab plane and 29.5 along c, with a harmonic mean of 30.9.", "The remaining notes are on the crystal's structure and ground state.", "Spin–orbit coupling takes the ground state's density of states at the Fermi level from 0.50 to 0.61 per eV per atom."]}, "run_times": {"this_property": ["r²SCAN+rVV10 single point with band energies (7 atoms, 256 k-points, bands at 48 k-points): 9 s on 4 vCPUs (AMD EPYC).", "r²SCAN+rVV10 single point with band energies, 4 runs (7 atoms, 256 k-points): from 6 s (bands at 132 k-points) to 20 s (bands at 320 k-points) on 16 vCPUs, summing to 54 s.", "BoltzTraP2, band interpolation and Boltzmann transport, 3 runs (7 atoms, 3 bands): from 2 s (48 irreducible k-points) to 3 s (290 irreducible k-points) on 4 vCPUs (AMD EPYC), summing to 7 s.", "Together these used 15 vCPU-minutes."]}}